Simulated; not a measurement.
{"formula": "GeS2", "space_group": "Fdd2", "property": "Seebeck coefficient against doping and temperature", "of": {"carriers": "holes"}, "method": {"name": "Boltzmann equation at a constant relaxation time, on HSE06's bands with spin–orbit coupling, as our own script fitted them to its levels and r²SCAN's", "program": "The DFT code and BoltzTraP2 26.3.1", "known_error": "In our only tests with gaps over 1 eV in r²SCAN, on three oxides and TiCoSb, whose gaps reach 2.2 eV, it fell short of all 14 measured coefficients, typically by a third. Our checks add no k-points between the lines that a note describes, so a value can occasionally be off by several times what they show, above all where many bands cross near an edge, as in a supercell."}, "notes": ["Each mass is that of one parabolic band with as many holes and the same conductivity or Seebeck coefficient.", "The values without an axis are for grains of all orientations side by side.", "While one sign of carrier conducts, the coefficient depends on how the relaxation time changes with energy, and not on its length. The second set of values has scattering in proportion to the density of states, which in doped crystals missed measurements by more, nearly always falling short, and sometimes had the wrong sign.", "Doping only moves the Fermi level in the static crystal's bands, which is crude at 10²¹ per cm³. Phonon drag and polarons are left out, and whether the crystal can be so doped or so heated isn't calculated.", "The remaining notes are on the crystal's structure and ground state.", "The gap in r²SCAN+rVV10 is typically 20 to 30% too narrow, by our tests."], "caution": "Some of these results are doubtful; see the notes after them.", "values": {"net_doping_per_cm3": [1e+18, 1e+19, 1e+20, 1e+21], "seebeck_coefficient_microvolt_per_K": {"300 K": [769, 570, 373, 183], "600 K": [826, 627, 429, 230], "900 K": [855, 657, 458, 259]}, "seebeck_coefficient_with_scattering_by_density_of_states_microvolt_per_K": {"300 K": [732, 534, 338, 165], "600 K": [828, 630, 432, 239], "900 K": [866, 667, 469, 272]}, "seebeck_coefficient_by_axis_microvolt_per_K": {"a": {"300 K": [782, 583, 386, 191], "600 K": [833, 634, 436, 237], "900 K": [865, 666, 468, 270]}, "b": {"300 K": [790, 592, 394, 204], "600 K": [838, 639, 441, 240], "900 K": [857, 659, 460, 260]}, "c": {"300 K": [735, 537, 339, 149], "600 K": [799, 600, 402, 205], "900 K": [835, 636, 438, 241]}}, "conductivity_over_relaxation_time_1e18_per_ohm_m_s": {"300 K": [0.0035, 0.035, 0.35, 3.2], "600 K": [0.0027, 0.027, 0.27, 2.6], "900 K": [0.0023, 0.023, 0.23, 2.2]}, "conductivity_over_relaxation_time_by_axis_1e18_per_ohm_m_s": {"a": {"300 K": [0.0038, 0.037, 0.37, 3.5], "600 K": [0.0031, 0.031, 0.31, 3.0], "900 K": [0.0027, 0.027, 0.27, 2.7]}, "b": {"300 K": [0.0033, 0.033, 0.33, 3.1], "600 K": [0.0029, 0.029, 0.29, 2.8], "900 K": [0.0026, 0.026, 0.26, 2.5]}, "c": {"300 K": [0.0036, 0.036, 0.35, 2.8], "600 K": [0.0021, 0.021, 0.21, 1.9], "900 K": [0.0016, 0.016, 0.16, 1.5]}}, "fermi_level_below_the_valence_band_top_eV": {"300 K": [-0.17, -0.12, -0.06, 0.01], "600 K": [-0.4, -0.28, -0.16, -0.03], "900 K": [-0.64, -0.46, -0.28, -0.09]}, "conductivity_mass_in_electron_masses": {"300 K": [8.0, 8.0, 8.1, 8.9], "600 K": [10, 10, 11, 11], "900 K": [12, 12, 12, 13]}, "seebeck_mass_in_electron_masses": {"300 K": [8.4, 8.4, 8.4, 8.3], "600 K": [6.5, 6.5, 6.5, 6.2], "900 K": [5.5, 5.5, 5.5, 5.3]}, "highest_power_factor_over_relaxation_time_1e10_W_per_m_K2_s": {"300 K": 11, "600 K": 14, "900 K": 15}, "doping_at_that_power_factor_per_cm3": {"300 K": 1e+21, "600 K": 1e+21, "900 K": 1e+21}, "seebeck_coefficient_at_that_power_factor_microvolt_per_K": {"300 K": 183, "600 K": 230, "900 K": 259}, "gap_of_these_bands_eV": 3.52}, "structure": {"cell": {"a": 11.762, "b": 22.524, "c": 6.885}, "sites": [["Ge", "8a", 0, 0, 0], ["Ge", "16b", 0.1243, 0.1124, 0.2664], ["S", "16b", 0.0497, 0.4258, 0.3032], ["S", "16b", 0.0595, 0.3716, 0.8175], ["S", "16b", 0.0908, 0.2712, 0.4115]], "relaxed_in": "r²SCAN+rVV10", "starting_structure": "a calculated one from the Materials Project"}, "ground_state": {"method": "r²SCAN+rVV10", "program": "dft", "energy_above_hull_meV_per_atom": 6, "magnetic_order": "none"}, "notes_on_the_results": {"notes": ["The holes are so heavy that they may hop rather than move in bands, which the calculation assumes.", "The bands are r²SCAN's, corrected by a fit to HSE06's own levels at 36 k-points. Near the edges the fit misses a point that is left out of it by about 5 meV, on average.", "The bands have a gap of 3.52 eV, against a gap of 2.75 eV in r²SCAN with spin–orbit coupling.", "Within 0.3 eV of their top, the valence bands have maxima at a point near k = (1, 1, 0.19) (2 valleys), at the zone-boundary point k = (1, 0, 0) (one valley, 0.04 eV lower), at the zone-boundary point k = (0, 1, 0) (one valley, 0.06 eV lower), at the zone-boundary point k = (0.5, 0.5, 0.5) (4 valleys, 0.15 eV lower) and further off at other points. Here k is in the reciprocal axes of the conventional cell. Valleys with a barrier of under 15 meV between them count as one. Where two bands cross, the interpolation can make the crossing look like a valley.", "The sums count the calculated bands' states within 1.2 eV of the band edges, with BoltzTraP2's limit on the Fermi function's argument (fd._FD_XMAX) set to 60. For the second set, our script finds the mean squared velocity at each energy in bins of 0.005 meV, on up to eight randomly shifted k-meshes.", "BoltzTraP2 interpolated the bands from 806 k-points that symmetry leaves distinct, and misses further points near the edges by about 1 meV. The crystal's lattice planes lie up to 11.3 Å apart, so each k-point near a band edge was put on a line of 16 across the zone, at right angles to those planes. As a check, the sums were repeated with lines of half as many, and with a Fourier series that is smoother from one line to the next, each time with other random shifts. That changes the given tables of Seebeck coefficients and conductivities by 3% or less, with a coefficient's size taken as at least 86 μV/K and at most 500.", "The highest power factor is sought among the dopings of 10¹⁷ to 10²¹ per cm³ that give the coefficient the carriers' own sign, and leave the Fermi level within 0.5 eV of the gap. At 300, 600 and 900 K it is still rising at one of those limits.", "The remaining notes are on the crystal's structure and ground state.", "The crystal's relaxation began in space group Pc with 36 atoms in the primitive cell, and ended within 0.03 Å of the higher symmetry of space group Fdd2.", "The crystal lies 6 meV per atom above another structure of this formula, a measured one (COD 1528803) in space group I-42d."]}, "run_times": {"this_property": ["r²SCAN single point, 2 runs (18 atoms): 14 s (20 k-points) and 30 s (96 k-points) on 4 vCPUs (AMD EPYC).", "r²SCAN single point with band energies, 2 runs (18 atoms, 20 k-points): 13 s (bands at 37 k-points) and 17 s (bands at 55 k-points) on 16 vCPUs (AMD EPYC).", "r²SCAN single point with band energies (18 atoms, 20 k-points, bands at 20 k-points): 24 s on 4 vCPUs (AMD EPYC).", "r²SCAN+SOC single point with band energies, 7 runs (18 atoms, 20 k-points): from 21 s (bands at 20 k-points) to 66 s (bands at 27 k-points) on 16 vCPUs, summing to 5.0 min.", "Gaussian-process model of a hybrid's correction to the bands, 3 runs: 2 to 3 s each on 4 vCPUs (Intel Xeon), summing to 7 s.", "HSE06+SOC single point with band energies, 4 runs (18 atoms, 15 k-points, light settings): from 3.0 min (bands at 6 k-points) to 7.4 min (bands at 9 k-points) on 32 vCPUs (Intel Xeon), summing to 20 min.", "r²SCAN+SOC single point with band energies, 7 runs (18 atoms, 20 k-points): from 2.4 min (bands at 87 k-points) to 5.9 min (bands at 86 k-points) on 16 vCPUs (Intel Xeon), summing to 29 min.", "BoltzTraP2, band interpolation and Boltzmann transport, 3 runs (18 atoms, 36 bands): from 44 s (806 irreducible k-points) to 52 s (423 irreducible k-points) on 4 vCPUs (AMD EPYC), summing to 2.5 min.", "BoltzTraP2, band interpolation and search for valleys (18 atoms, 36 bands, 206 irreducible k-points): 6 s on 4 vCPUs (AMD EPYC).", "Together these used 20 vCPU-hours."]}}